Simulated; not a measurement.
{"formula": "ScCuGe2", "space_group": "Cmcm", "property": "electric field gradients and quadrupole couplings", "method": {"name": "r²SCAN", "program": "dft", "known_error": "In our tests on 74 crystals, 83 quadrupole couplings of various elements lay typically 10% from the measured ones, and within 25% four times in five, though small ones can be far off."}, "notes": ["The gradients are for atoms at rest. Vzz is the tensor's principal value of largest size. A coupling is the size of eQVzz/h, for the isotope's tabulated quadrupole moment Q (Stone, IAEA, INDC(NDS)-0833, 2021). A site's number counts its element's sites in the structure's order."], "caution": "Some of these results are doubtful; see the notes after them.", "structure": {"cell": {"a": 3.785, "b": 17.053, "c": 4.211}, "sites": [["Sc", "4c", 0, 0.0983, 0.25], ["Cu", "4c", 0, 0.3312, 0.25], ["Ge", "4c", 0, 0.4644, 0.25], ["Ge", "4c", 0, 0.7428, 0.25]], "relaxed_in": "r²SCAN", "starting_structure": "a guess, made by putting other elements into a known structure and scaling its cell"}, "values": {"sites": {"Sc": {"Vzz_1e21_V_per_m2": -0.8, "asymmetry": 0.09, "isotope": "45Sc", "quadrupole_coupling_size_MHz": 4.26, "highest_NQR_line_MHz": 0.912}, "Cu": {"Vzz_1e21_V_per_m2": 1.65, "asymmetry": 0.46, "Vzz_axis": "along c", "isotope": "63Cu", "quadrupole_coupling_size_MHz": 8.79, "highest_NQR_line_MHz": 4.55}, "Ge1": {"Vzz_1e21_V_per_m2": 9.23, "asymmetry": 0.61, "isotope": "73Ge", "quadrupole_coupling_size_MHz": 43.8, "highest_NQR_line_MHz": 7.07}, "Ge2": {"Vzz_1e21_V_per_m2": -9.04, "asymmetry": 0.65, "isotope": "73Ge", "quadrupole_coupling_size_MHz": 42.8, "highest_NQR_line_MHz": 6.89}}}, "ground_state": {"method": "r²SCAN", "program": "dft", "energy_above_hull_meV_per_atom": 180, "magnetic_order": "none"}, "notes_on_the_results": {"notes": ["By Löwdin's projections, Cu's d orbitals hold 9.69 electrons, and dxy + dx²−y² − (dxz + dyz)/2 − dz² is +0.01, with z along the axis of Vzz. These counts move charge from anions to cations, so they compare only between sites with like neighbours, and to about 0.03 electron. A positive imbalance makes Vzz more positive, but uneven p orbitals, which aren't counted, often outweigh it.", "At Sc, Ge1 and Ge2, a coarser mesh of k-points may change the gradient by up to a quarter, or by 0.04 × 10²¹ V/m² where it is small."]}, "run_times": {"this_property": ["r²SCAN single point with electric field gradients, 2 runs (8 atoms): 13 s (1,440 k-points) and 25 s (3,072 k-points) on 16 vCPUs (AMD EPYC).", "r²SCAN single point (8 atoms, 640 k-points): 38 s on 4 vCPUs (Intel Xeon).", "Together these used 13 vCPU-minutes."]}}